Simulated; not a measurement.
{"formula": "Fe6Ga2C", "space_group": "P4/mmm", "property": "orbital make-up of the electronic states", "method": {"name": "r²SCAN, with Löwdin's projections of the states", "program": "our DFT code", "known_error": "In our tests on 61 crystals, our DFT code and VASP agreed within 0.05 eV on a centre and 1 point on a share nine times in ten, but another choice of orbitals often changes a share by 10 to 60% of itself, and typically moves a centre by 0.1 eV, or by 0.3 for an early metal's d and 0.7 for a metal's p."}, "notes": ["Our DFT code projects the states on free atoms' orbitals, made orthogonal by Löwdin's method, and our own script averages over energy, so counts and shares are approximate.", "A shell's centre is the mean energy of the middle 80% of its filled states, over all its element's atoms, and its marks are the means around their 10% and 90% points. Its count includes its share of the bonds, so a formally empty shell has one too.", "Energies are from the Fermi level, and states are counted down to −12 eV, or −17 for Ga 4s, Ga 4p and C 2p. A shell may have gaps between its marks, so its centre is a mean and needn't be a level. Weight in a distant band can pull a mark far out, and the centre too.", "Densities of states are of both spins, and are converged to about 5%, except beside narrow peaks and in dips. Those at the Fermi level are averaged over about 0.1 eV, so beside a steep edge they take in its tail.", "The rest of the states lies in shells that aren't named, such as most elements' outer s, or in no orbital, as between the atoms. Most metals' empty p shells aren't projected on, so their neighbours' counts and shares take in part of that weight.", "The remaining notes are on the crystal's structure and ground state.", "r²SCAN puts the magnetic metals Cr, Fe and Co too low in energy beside many of their compounds, so one that has been made can seem unstable, most of all where that element is among its competing phases.", "r²SCAN can give a metal moments that are too large, or that the real one lacks, and can choose the wrong order."], "caution": "The crystal's structure or ground state is in some doubt; see the notes after the results.", "values": {"filled_shells": {"Fe 3d": {"electrons_per_atom": 6.7, "centre_eV": -2.72, "lower_mark_eV": -5.0, "upper_mark_eV": -0.8}, "Ga 4s": {"electrons_per_atom": 1.3, "centre_eV": -7.52, "lower_mark_eV": -9.3, "upper_mark_eV": -3.2}, "Ga 4p": {"electrons_per_atom": 2.7, "centre_eV": -3.79, "lower_mark_eV": -7.2, "upper_mark_eV": -1.1}, "C 2p": {"electrons_per_atom": 3.6, "centre_eV": -5.15, "lower_mark_eV": -7.4, "upper_mark_eV": -1.6}}, "states_at_the_fermi_level_per_eV_per_atom": 0.5, "mean_states_per_eV_per_atom_in_ranges_from_the_fermi_level": {"−1.5 to 0 eV": 0.83, "−0.3 to 0 eV": 0.52, "0 to 0.3 eV": 0.38, "0 to 1.5 eV": 0.6}, "shares_at_the_fermi_level_percent": {"Fe 3d": 85, "Ga 4p": 5, "Ga 4s": 2, "C 2p": 2, "the rest": 7}, "states_at_the_fermi_level_per_eV_per_atom_of_its_element": {"Fe 3d": 0.63, "Ga 4s": 0.044, "Ga 4p": 0.12, "C 2p": 0.07}}, "structure": {"cell": {"a": 3.861, "c": 7.021}, "sites": [["Fe", "2e", 0, 0.5, 0.5], ["Fe", "2f", 0, 0.5, 0], ["Fe", "2g", 0, 0, 0.2769], ["Ga", "2h", 0.5, 0.5, 0.2541], ["C", "1a", 0, 0, 0]], "relaxed_in": "r²SCAN", "starting_structure": "a calculated one from the Materials Project"}, "ground_state": {"method": "r²SCAN", "program": "our DFT code", "energy_above_hull_meV_per_atom": 105, "magnetic_order": "ferrimagnetic"}, "notes_on_the_results": {"notes": ["Within 1.5 eV of the Fermi level the density of states, per eV and atom and averaged over about 0.1 eV, is highest (1.09) at −0.90 eV. Within 1.5 eV of the Fermi level it is lowest (0.34) at +0.20 eV.", "The remaining notes are on the crystal's structure and ground state.", "Against the structure on which the magnetic orders were first compared, the lowest one's relaxation strains the crystal by up to 3.4%."]}, "run_times": {"this_property": ["Our DFT code, r²SCAN single point with density of states (9 atoms, 405 k-points, 2,890-point k-mesh for the density of states, spin-polarised): 27 s on 16 vCPUs (AMD EPYC)."]}}